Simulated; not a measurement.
{"formula": "VCr2Ge", "space_group": "P4_2/mmc", "property": "orbital make-up of the electronic states", "method": {"name": "r²SCAN, with Löwdin's projections of the states", "program": "our DFT code", "known_error": "In our tests on 61 crystals, our DFT code and VASP agreed within 0.05 eV on a centre and 1 point on a share nine times in ten, but another choice of orbitals often changes a share by 10 to 60% of itself, and typically moves a centre by 0.1 eV, or by 0.3 for an early metal's d and 0.7 for a metal's p."}, "notes": ["Our DFT code projects the states on free atoms' orbitals, made orthogonal by Löwdin's method, and our own script averages over energy, so counts and shares are approximate.", "A shell's centre is the mean energy of the middle 80% of its filled states, over all its element's atoms, and its marks are the means around their 10% and 90% points. Its count includes its share of the bonds, so a formally empty shell has one too.", "Energies are from the Fermi level, and states are counted down to −17 eV. A shell may have gaps between its marks, so its centre is a mean and needn't be a level. Weight in a distant band can pull a mark far out, and the centre too.", "Densities of states are of both spins, and are converged to about 5%, except beside narrow peaks and in dips. Those at the Fermi level are averaged over about 0.1 eV, so beside a steep edge they take in its tail.", "The rest of the states lies in shells that aren't named, such as most elements' outer s, or in no orbital, as between the atoms. Most metals' empty p shells aren't projected on, so their neighbours' counts and shares take in part of that weight.", "The remaining notes are on the crystal's structure and ground state.", "r²SCAN puts the magnetic metals Cr, Fe and Co too low in energy beside many of their compounds, so one that has been made can seem unstable, most of all where that element is among its competing phases.", "r²SCAN can give a metal moments that are too large, or that the real one lacks, and can choose the wrong order."], "caution": "The crystal's structure or ground state is in some doubt; see the notes after the results.", "structure": {"cell": {"a": 4.677, "c": 4.654}, "sites": [["V", "2e", 0, 0, 0.25], ["Cr", "4k", 0.251, 0.5, 0.5], ["Ge", "2c", 0, 0.5, 0]], "relaxed_in": "r²SCAN", "starting_structure": "a calculated one from the Open Quantum Materials Database"}, "values": {"filled_shells": {"V 3d": {"electrons_per_atom": 4.0, "centre_eV": -1.85, "lower_mark_eV": -4.3, "upper_mark_eV": -0.4}, "Cr 3d": {"electrons_per_atom": 5.2, "centre_eV": -2.23, "lower_mark_eV": -4.4, "upper_mark_eV": -0.6}, "Ge 4s": {"electrons_per_atom": 1.3, "centre_eV": -10.06, "lower_mark_eV": -10.9, "upper_mark_eV": -6.8}, "Ge 4p": {"electrons_per_atom": 3.2, "centre_eV": -4.13, "lower_mark_eV": -5.9, "upper_mark_eV": -1.7}}, "states_at_the_fermi_level_per_eV_per_atom": 0.49, "mean_states_per_eV_per_atom_in_ranges_from_the_fermi_level": {"−1.5 to 0 eV": 0.94, "−0.3 to 0 eV": 0.59, "0 to 0.3 eV": 0.51, "0 to 1.5 eV": 0.82}, "shares_at_the_fermi_level_percent": {"Cr 3d": 55, "V 3d": 36, "Ge 4p": 4, "the rest": 5}, "states_at_the_fermi_level_per_eV_per_atom_of_its_element": {"V 3d": 0.71, "Cr 3d": 0.54, "Ge 4s": 0.008, "Ge 4p": 0.075}}, "ground_state": {"method": "r²SCAN", "program": "our DFT code", "energy_above_hull_meV_per_atom": 44, "magnetic_order": "antiferromagnetic"}, "notes_on_the_results": {"notes": ["Within 1.5 eV of the Fermi level the density of states, per eV and atom and averaged over about 0.1 eV, is highest (1.39) at −0.75 eV. It stays above half of that from −1.68 to −0.28 eV, which reaches beyond those 1.5 eV. Within 1.5 eV of the Fermi level it is lowest (0.49) at +0.05 eV.", "The remaining notes are on the crystal's structure and ground state.", "The crystal lies 44 meV per atom above another structure of this formula, one built by analogy with a form of Mn₂VGe, in space group Fm-3m.", "In its magnetic order, a distortion strains the crystal by up to 0.6%, which is averaged out in the structure that is given."]}, "run_times": {"this_property": ["Our DFT code, r²SCAN single point with density of states (8 atoms, 8×8×8 k-mesh, 14×14×14 k-mesh for the density of states, spin-polarised): 2.5 min on 16 vCPUs (Intel Xeon)."]}}